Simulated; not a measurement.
{"fragment": "Ru(PF3)5", "formula": "RuP5F15", "covered_by": "CO*, 9 in the cell, or 5.7 a nm²", "face": "Ru(0001)", "about": "Part of a network of reactions for the thermal atomic layer deposition of Ru on itself. The slab was cut from the crystal at rev-vdW-DF2's lattice (a = 2.711, c = 4.276 Å), and is 6.4 Å thick, with its lowest 50% of atoms held. In rev-vdW-DF2's tests of this slab with Cl, CO and an adatom, a finer k-mesh than the energies' moved an energy of adsorption by up to 0.01 eV (0.5%), a wider cell (where the site was the same) by 0.01 eV (0.6%), and more held layers by 0.07 eV (3.3%), where the percentages are of those energies' mean size.", "method": "Plane-wave PAW DFT in our DFT code. rev-vdW-DF2 made the structures and vibrations, from starts that learned potentials proposed, and r²SCAN+rVV10, optB88-vdW and RPBE are single points on those structures. optB88-vdW is close kin to rev-vdW-DF2, so their agreement shows little. RPBE has no dispersion, so it binds large fragments too weakly, to the slab and to each other. A star marks what is adsorbed. Energies are electronic, with no zero-point energy unless they say so. PET-MAD ran with D3 dispersion. The slab is Ru100, with its lowest 50 atoms held, in a cell of 1.59 nm² by 27.5 Å, with a dipole correction. Its k-mesh is 2×2 shifted for structures and 3×3 shifted for energies, which are extrapolated from a Gaussian smearing of 0.2 eV. Each energy had a search for lower electronic states. rev-vdW-DF2's also tested for a magnet, and the other methods have spin only where it found one. In a bond or a structure the slab's atoms are marked (s) and the layer's (l), and z is from the slab's highest atom under the layer alone. Atoms count as bonded within 1.22 times the sum of their covalent radii plus 0.1 Å, and hollows of different stacking aren't told apart. Wavenumbers are with the slab held still, so by the reduced mass the stretch of a bond to one of its atoms is too low, by up to about half where that atom is much the lighter. The layer is held still too, so the stretch of a heavy atom's bond to one of its light atoms can be several times too low. The layer's copies are spectators, and whatever the equation names is added to them. Every structure has that same count, which stay whole on the slab but are arranged anew, and its energy is taken against the layer alone, as its own search arranged it, which needn't be the lowest way. What is added can squeeze the spectators into the rest of a small cell, which can cost more than on a wide face at this coverage. Only a metal atom that is added, bare or in a complex, may bond to spectators, and not if one of its ligands is their like. Any other bond to one counts as another species, and so as another step. Whether such a layer would form, or last at a process's temperature, isn't tested here.", "the_layer_alone_in_rev-vdW-DF2": {"copies_by_their_bonds": {"C to 1 Ru": 8, "C to 3 Ru": 1}}, "known_errors": ["Against 9 binding energies of H, O and small molecules on Ru, Rh and Ir, derived from measurements, the mean absolute error was 0.33 eV (29% of the mean size) in rev-vdW-DF2, 0.49 (43%) in r²SCAN+rVV10, 0.33 (29%) in optB88-vdW and 0.29 (25%) in RPBE. In rev-vdW-DF2, all of them were too strong. RPBE's error is mostly that of NH₃ and two alkanes, which it binds too weakly or not at all. In rev-vdW-DF2, 7 differences between them of over 0.2 eV (0.61 on average) were 25% off, and 100% had the right sign. So rev-vdW-DF2 missed our pass mark (0.2 eV and 25%, with differences under 50% off and 85% right in sign). Trends between faces are barely tested. No measured case had a halogen, a precursor or a large ligand, or was on Mo or a compound.", "In all 26 whole reactions that were checked against tabulated enthalpies (of metal halides, carbonyls and RuO₄), all four methods put the way from the gaseous precursor to the film too far uphill, by a mean 1.6 to 1.9 eV a molecule (47% to 57% of the mean size). Their spread doesn't show this error, and how it's shared among the steps is unknown.", "That check is of clean faces. Among spectators only two values were checked, water's binding among O on Ru and CO's barrier to burning among O on Rh (with 0.44 of a layer, against the measured 0.5), and the mean absolute error was 0.18 eV (20% of the mean size) in rev-vdW-DF2, 0.33 (37%) in r²SCAN+rVV10, 0.18 (21%) in optB88-vdW and 0.27 (30%) in RPBE. These are too few for a pass.", "A lower arrangement may exist. A fragment that is no step's reactant has seldom had such a start.", "Of 161 random states and tops on covered faces, a search twice as long from another seed found one lower by over 0.1 eV for 29 (18%), by 1.12 eV at most, and only a higher one for 25. It found one for 1 of the 2 that had none.", "In 14 random cases with no spin in the narrower cells, VASP's r²SCAN+rVV10 gave the saddles' heights over their two ends within 0.008 eV of this program's on average (1.0% of their mean size), and 0.04 eV at worst."], "search": "The learned potential PET-MAD relaxed 56 starts, and then 32 changes to the lowest. The starts brought the free molecule down onto the layer or into a hole in it, or took its poses from the clean face, so a lower form may lie behind a barrier. Another learned potential relaxed the lowest again. DFT relaxed 5 of the proposed structures.", "reaction": "Ru(PF3)5(g) → Ru(PF3)5*", "its_energy_eV": {"covered": {"rev-vdW-DF2": -0.62, "r²SCAN+rVV10": -0.91, "optB88-vdW": -0.9, "RPBE": 0.77, "range": "1.68 eV, 210% of their mean size (0.29 eV without RPBE)", "signs": "differ, but only by RPBE's"}, "clean": {"rev-vdW-DF2": -0.51, "r²SCAN+rVV10": -0.79, "optB88-vdW": -0.74, "RPBE": 0.42}}, "rise_from_the_clean_face_eV": {"rev-vdW-DF2": -0.12, "r²SCAN+rVV10": -0.12, "optB88-vdW": -0.16, "RPBE": 0.35, "range": "0.51 eV, 272% of their mean size (0.04 eV without RPBE)", "signs": "differ, but only by RPBE's"}, "in_rev-vdW-DF2": {"bonded": "no bond to the slab", "bonded_on_the_clean_face": "no bond to the slab", "bonds_to_the_slab_Å": "none, and the nearest contact is 2.81 Å", "own_bonds_Å": {"Ru1–P3": 2.25, "F2–P3": 1.58, "P3–F4": 1.58, "P3–F5": 1.58, "Ru1–P7": 2.26, "F6–P7": 1.57, "P7–F8": 1.58, "P7–F9": 1.57, "Ru1–P11": 2.21, "F10–P11": 1.6, "P11–F12": 1.58, "P11–F13": 1.61, "Ru1–P15": 2.25, "F14–P15": 1.56, "P15–F16": 1.57, "P15–F17": 1.57, "Ru1–P19": 2.27, "F18–P19": 1.57, "P19–F20": 1.57, "P19–F21": 1.56}, "bader_charge_e": -0.02, "bader_charges_e": {"Ru1": -0.04, "F2": -0.79, "P3": 2.36, "F4": -0.79, "F5": -0.79, "F6": -0.79, "P7": 2.39, "F8": -0.79, "F9": -0.79, "F10": -0.82, "P11": 2.27, "F12": -0.79, "F13": -0.81, "F14": -0.78, "P15": 2.43, "F16": -0.78, "F17": -0.78, "F18": -0.8, "P19": 2.44, "F20": -0.78, "F21": -0.78}, "work_function_eV": {"the_layer_alone": 6.2, "with_it": 5.85}, "wavenumbers_cm-1": "9 14 16 23 23 26 31 36 41 46 55 60 69 72 77 81 86 90 170 176 176 184 191 202 205 209 211 214 216 218 304 309 312 334 345 348 348 352 364 364 381 391 392 475 478 482 485 508 709 748 797 801 808 819 821 825 832 846 863 871 876 881 907", "to_the_nearest_spectators_Å": ["F20–O(l) 3.03", "F18–O(l) 3.08", "F12–O(l) 3.10"], "structure_Å": "Ru1 0.00 0.00 5.66; F2 2.37 0.60 7.91; P3 1.30 -0.46 7.43; F4 2.25 -1.72 7.42; F5 0.62 -0.74 8.83; F6 -2.92 1.49 5.08; P7 -1.51 1.68 5.76; F8 -2.05 2.13 7.18; F9 -1.15 3.10 5.20; F10 1.36 -1.03 2.81; P11 0.14 -1.23 3.82; F12 0.18 -2.81 3.88; F13 -1.01 -1.17 2.69; F14 -2.71 -1.88 5.52; P15 -1.55 -1.42 6.47; F16 -1.09 -2.82 6.98; F17 -2.41 -0.98 7.71; F18 1.49 2.00 3.44; P19 1.59 1.43 4.90; F20 3.07 0.93 4.86; F21 1.81 2.78 5.67; O(l) 4.54 -0.97 3.01; O(l) 4.06 3.63 3.04; O(l) 2.91 -4.00 3.02"}, "run_times": ["a search for a fragment's layers with the learned potential PET-MAD (162 atoms): 6,387 s on 16 vCPUs (Intel Xeon).", "anneals by molecular dynamics, and relaxations with a learned potential, and not DFT (118 atoms): 121 s on one shared H100.", "relaxations with a learned potential, and not DFT, 2 runs (118 to 139 atoms): 3 to 4 s each on one shared H100.", "rev-vdW-DF2 relaxation of a slab in our DFT code, 9 runs (118 to 139 atoms): 277 to 2,674 s each on 16 vCPUs (AMD EPYC, Intel Xeon).", "rev-vdW-DF2 single point on a slab in our DFT code, with a search for lower electronic states, 3 runs (118 atoms): 133 to 1,641 s each on 16 vCPUs (AMD EPYC, Intel Xeon).", "a search for a fragment's poses with the learned potential PET-MAD (121 atoms): 1,424 s on 16 vCPUs (AMD EPYC).", "a search for a fragment's poses among spectators with the learned potential PET-MAD (139 atoms): 537 s on 16 vCPUs (AMD EPYC).", "r²SCAN+rVV10 single point on a slab in our DFT code, with a search for lower electronic states, 2 runs (118 to 139 atoms): 549 to 658 s each on 16 vCPUs (AMD EPYC, Intel Xeon).", "optB88-vdW single point on a slab in our DFT code, with a search for lower electronic states, 2 runs (118 to 139 atoms): 156 to 309 s each on 16 vCPUs (AMD EPYC, Intel Xeon).", "RPBE single point on a slab in our DFT code, with a search for lower electronic states, 2 runs (118 to 139 atoms): 111 to 139 s each on 16 vCPUs (AMD EPYC).", "a run of our DFT code that needed more memory (139 atoms): 1,201 s on 16 vCPUs (Intel Xeon).", "rev-vdW-DF2 single point on a slab in our DFT code, with a search for lower electronic states (139 atoms): 880 s on 32 vCPUs (AMD EPYC).", "rev-vdW-DF2 force constants of an adsorbate by finite differences in our DFT code, 4 runs (139 atoms): 1,123 to 1,961 s each on 16 vCPUs (AMD EPYC, Intel Xeon)."]}